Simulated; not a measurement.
{"formula": "C7H8N2O", "space_group": "P2_1", "property": "band gap", "method": {"name": "HSE06, without phonons or spin–orbit coupling, but for the values that name the coupling", "program": "dft", "known_error": "In our tests on crystals of molecules or rare-gas atoms, HSE06's gap was 2 to 4.6 eV narrower than our G₀W₀'s and 3.8 narrower than one measured band gap, though 0.3 above one edge of absorption."}, "notes": ["Coordinates of k are in the reciprocal axes of the conventional cell."], "values": {"band_gap_eV": 4.62, "gap_type": "indirect", "valence_top_at": "zone-boundary point k = (0.5, 0.5, −0.5)", "conduction_bottom_at": "Γ", "least_direct_gap_eV": 4.83, "least_direct_gap_at": "Γ", "band_gap_with_spin_orbit_eV": 4.62}, "structure": {"cell": {"a": 4.595, "b": 5.164, "c": 13.607, "beta": 95.19}, "sites": [["C", "2a", 0.0246, 0.0065, 0.1995], ["C", "2a", 0.0568, 0.3414, 0.7273], ["C", "2a", 0.1189, 0.5, 0.895], ["C", "2a", 0.21, 0.8656, 0.6078], ["C", "2a", 0.2835, 0.1646, 0.7487], ["C", "2a", 0.346, 0.3248, 0.9159], ["C", "2a", 0.427, 0.157, 0.8435], ["H", "2a", 0.0514, 0.8526, 0.3466], ["H", "2a", 0.0537, 0.6298, 0.9517], ["H", "2a", 0.2027, 0.1411, 0.2169], ["H", "2a", 0.2331, 0.5988, 0.4986], ["H", "2a", 0.3976, 0.4703, 0.3222], ["H", "2a", 0.3939, 0.5219, 0.1406], ["H", "2a", 0.428, 0.2039, 0.4455], ["H", "2a", 0.4621, 0.318, 0.9888], ["O", "2a", 0.0629, 0.3787, 0.3984], ["N", "2a", 0.3513, 0.7178, 0.5463], ["N", "2a", 0.3833, 0.001, 0.6764]], "relaxed_in": "r²SCAN+rVV10", "starting_structure": "a measured one from the Crystallography Open Database"}, "ground_state": {"method": "r²SCAN+rVV10", "program": "dft", "energy_above_hull_meV_per_atom": 128, "band_gap_eV": 3.86, "magnetic_order": "none"}, "notes_on_the_results": {"notes": ["Spin–orbit coupling doesn't change the gap in r²SCAN on this structure, and so is taken not to change HSE06's.", "The remaining notes are on the crystal's structure and ground state.", "Its volume ends 6% smaller than in the measured structure from which it began. The calculation leaves out thermal and zero-point expansion."]}, "run_times": {"this_property": ["HSE06 single point with band energies (36 atoms, 18 k-points, bands at 7 k-points): 20 s on 16 vCPUs (Intel Xeon).", "r²SCAN single point (36 atoms, 36 k-points): 17 s on 4 vCPUs (AMD EPYC).", "r²SCAN single point (36 atoms, 112 k-points): 13 s on 16 vCPUs (AMD EPYC).", "r²SCAN single point with band energies, 3 runs (36 atoms, 36 k-points): from 9 s (bands at 25 k-points) to 14 s (bands at 69 k-points) on 16 vCPUs (AMD EPYC), summing to 32 s.", "r²SCAN+SOC single point with band energies (36 atoms, 36 k-points, with a search for the band edges over many further k-points): 72 s on 16 vCPUs (AMD EPYC).", "Together these used 38 vCPU-minutes.", "Of these, the runs added for a study of the band edges with spin–orbit coupling (methods run: r²SCAN, r²SCAN+SOC) used 32 vCPU-minutes.", "A calculation may also rest on runs that weren't added for it."]}}